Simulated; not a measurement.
{"formula": "NaSi", "space_group": "C2/c", "property": "point defect", "of": {"defect": "interstitial H"}, "method": {"name": "r²SCAN supercell at one k-point, searched from several starting structures in PBEsol, corrected for its size, and set against HSE06's band edges", "program": "VASP 6.6.1, with our DFT code for the band edges and the permittivity, and pydefect 0.10.1 for the correction", "known_error": "Hydrogen's levels were 0.07 eV from measured ones on average in eight semiconductors; formation energies were 0.5 eV off for Schottky and Frenkel pairs, nearly all in halides, and a like calculation of neutral oxygen vacancies was 0.8 eV off."}, "notes": ["Charges from +1 to −1 were calculated, in a supercell of 48 atoms whose images lie 11.1 Å apart. There, at one mean-value k-point, away from Γ, VASP relaxed 13 defect structures with PBEsol, and then, with r²SCAN, the best at each charge that the defect held. A relaxation stops, often at its first step in the second functional, once it is predicted to gain under 4 meV more in the first or 8 meV in the second, and that gain is counted. One that runs out of steps may have up to 50 meV left. The size correction (after Kumagai and Oba) uses a static permittivity of 12.3 to 16.2 by axis.", "Aligned by the mean electrostatic potential, HSE06's valence-band top lies 0.19 eV below r²SCAN's, and its conduction-band bottom 0.01 eV below r²SCAN's, whose gap is 1.50 eV with the supercell's settings. Unless it is said below, a deep level stays put while those edges move, so its depth changes by that edge's shift.", "H₂ is taken as no richer than at 1000 K and 1 bar, and all else is at 0 K.", "Only its likeliest places were calculated, so a lower one may have been missed. Only the nearest neighbours are listed, so longer bonds may be left out.", "The remaining notes are on the crystal's structure and ground state.", "The gap in r²SCAN is typically 20 to 30% too narrow, by our tests."], "structure": {"cell": {"a": 12.096, "b": 6.43, "c": 11.062, "beta": 118.26}, "sites": [["Na", "8f", 0.1348, 0.0907, 0.4563], ["Na", "8f", 0.1455, 0.3358, 0.1439], ["Si", "8f", 0.0644, 0.1973, 0.6912], ["Si", "8f", 0.0951, 0.4557, 0.8583]], "relaxed_in": "r²SCAN", "starting_structure": "a measured one from the Crystallography Open Database"}, "values": {"host_band_gap_eV": 1.68, "stable_charges": [1, -1], "further_charges_may_be_stable": true, "transition_levels": [{"charges": "+1/-1", "above_valence_band_eV": 1.04, "below_conduction_band_eV": 0.64}], "formation_energy_with_fermi_level_at_valence_band_top_eV": {"+1": 0.29, "0": 1.36, "-1": 2.36}, "formation_energy_with_fermi_level_in_mid_gap_eV": 1.13, "growth_for_these_energies": {"favours_the_defect": "most", "chemical_potentials_from_elements_at_0_K_eV": {"H": -0.71}, "in_equilibrium_with": ["H₂ gas at 1000 K and 1 bar"]}}, "ground_state": {"method": "r²SCAN", "program": "our DFT code", "energy_above_hull_meV_per_atom": 0, "magnetic_order": "none"}, "notes_on_the_results": {"notes": ["The level (+1/−1) takes more than one electron at once, but there the charge 0 lies 0.03 eV higher, so near that a negative U isn't shown.", "At a charge of +1, it has 2 Si at 1.74 Å. At a charge of −1, it has 4 Na at 2.08 to 2.20 Å.", "At a charge of −1 the defect can capture a hole from the valence-band top, which frees 1.00 eV. Its luminescence isn't settled, since with the atoms held the charge of 0 didn't stay on the defect, so these numbers are only for information. The atoms then rearrange, by 9.6 amu^½ Å in mass-weighted distance, and give 0.93 eV to phonons, so the emission peaks at 0.08 eV. Of that relaxation, 0.10 eV is the correction for the cell's size, mostly for the ions' polarisation beyond it. The motion and its forces are only those within the cell. An atom moves by 1.5 Å or more, so that distance is too long if a like site lies nearer. By the forces that set off that motion, the phonons' mean energy is 11 meV, and so the Huang–Rhys factor is 83. That makes the band 0.24 eV wide at half its height in the cold, and 0.52 eV at 300 K. The two states' parabolas cross 0.00 eV up, which is the classical barrier to capture without light. Any error in HSE06's gap passes into these energies. This capture is at the level (0/−1), 1.00 eV above the valence-band top and 0.67 eV below the conduction-band bottom. That isn't among the levels above, since the state at a charge of 0 misses being stable by 0.03 eV where it comes nearest. In that state, with one unpaired electron and 56% of the atoms' spin on one Si, it has 1 Si at 1.58 Å."]}, "run_times": {"this_property": ["Our DFT code, r²SCAN single point (16 atoms, 24 k-points): 5 s on 4 vCPUs (AMD EPYC).", "Our DFT code, HSE06 single point with band energies (16 atoms, 60 k-points, bands at 4 k-points): 2.6 min on 32 vCPUs (Intel Xeon).", "Our DFT code, r²SCAN single point with band energies (16 atoms, 60 k-points, bands at 4 k-points): 8 s on 4 vCPUs (AMD EPYC 9R45).", "Our DFT code, r²SCAN DFPT Γ-point phonons, permittivity and Born charges with their ground state (16 atoms, 48 k-points, further k-points of its own for the field's response): 78 s on 16 vCPUs (AMD EPYC).", "pydefect, finite-size charge corrections, 17 runs: 2 to 4 s each on 4 vCPUs (AMD EPYC), summing to 47 s.", "Its runs, timed or not, include those on the perfect crystal, and any on an element, but not those behind its hull of competing phases."]}}